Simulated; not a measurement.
{"formula": "SrAl2TeO6", "space_group": "C2/c", "property": "band gap", "method": {"name": "HSE06, without phonons or spin–orbit coupling, but for the values that name the coupling", "program": "dft"}, "notes": ["HSE06's band edges were sought on its k-mesh, at points where the ground state's bands lie at or near their edges, and where its own levels pointed to a narrower gap. So a place that symmetry doesn't fix is usually taken from those bands, and is only rough.", "The change that spin–orbit coupling makes to the gap is from HSE06 made self-consistent with it.", "Coordinates of k are in the reciprocal axes of the conventional cell."], "values": {"band_gap_eV": 4.71, "gap_type": "indirect", "valence_top_at": "zone-boundary point k = (0.5, 0.5, 0)", "conduction_bottom_at": "near k = (0.64, 0, −0.01)", "least_direct_gap_eV": 4.76, "least_direct_gap_at": "near k = (0.69, 0.05, 0.03)", "band_gap_with_spin_orbit_eV": 4.68, "least_direct_gap_with_spin_orbit_eV": 4.73}, "structure": {"cell": {"a": 10.398, "b": 9.767, "c": 5.727, "beta": 106.48}, "sites": [["Sr", "4e", 0, 0.158, 0.25], ["Al", "8f", 0.2162, 0.0935, 0.7994], ["Te", "4e", 0, 0.6308, 0.25], ["O", "8f", 0.115, 0.2388, 0.6688], ["O", "8f", 0.1169, 0.3524, 0.1063], ["O", "8f", 0.1682, 0.0147, 0.0392]], "relaxed_in": "r²SCAN", "starting_structure": "a calculated one from the Alexandria database"}, "ground_state": {"method": "r²SCAN", "program": "dft", "energy_above_hull_meV_per_atom": 50, "band_gap_eV": 3.81, "band_gap_with_spin_orbit_eV": 3.78, "magnetic_order": "none"}, "notes_on_the_results": {"on_the_method": {"known_error": "In our tests on crystals other than halides to which it gave 4 to 6 eV, HSE06 missed 14 measured band gaps by 0.4 eV on average, nearly always too narrow, and 28 edges of absorption by as much, either way."}}, "run_times": {"this_property": ["HSE06 single point with band energies, 2 runs (20 atoms): 18 s (12 k-points, bands at 2 k-points) and 24 s (24 k-points, bands at 5 k-points) on 16 vCPUs (AMD EPYC).", "HSE06+SOC single point with band energies (20 atoms, 12 k-points, bands at 2 k-points): 2.8 min on 16 vCPUs (AMD EPYC).", "Together these used 56 vCPU-minutes."]}}